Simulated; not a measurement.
{"formula": "Zr2Pd2Al", "space_group": "C2/c", "property": "relaxed structure and formation energy", "method": {"name": "r²SCAN", "program": "dft", "known_error": "On alloys and other crystals with few anions or none in our tests, it missed measured formation enthalpies by 0.05 eV per atom and volumes by 1.5% on average. Its competing phases and elements may have used any of our builds. Put on one zero, their energies agreed within 0.13 meV per atom in nine of ten, but about one magnetic run in fifty ended in another state."}, "notes": ["A learned potential took the relaxation's first steps, and DFT finished it. No distortion of lower symmetry was looked for, except any that an order of spins or orbitals brings, so the crystal may be unstable against one.", "The hull is built from a list of measured and predicted phases of these elements, in the same method. Most of those were relaxed by a learned potential and then loosely by DFT, which in a few left the potential's cell as it was.", "In our tests the cohesive energies of 22 transition metals missed by 0.4 eV per atom on average, and a compound carries its elements' errors in proportion.", "The states at the Fermi level are averaged over about 0.1 eV.", "The formation energy is relative to ω-Zr (lower in r²SCAN than its usual form), fcc Pd (ferromagnetic in r²SCAN, unlike the real metal; the moments lower that metal by about 10 meV per Pd atom) and fcc Al.", "Our list of phases has no other structure of this formula, so none was compared."], "structure": {"cell": {"a": 9.335, "b": 5.774, "c": 7.047, "beta": 107.85}, "sites": [["Zr", "8f", 0.1624, 0.1138, 0.1519], ["Pd", "8f", 0.1177, 0.3721, 0.4724], ["Al", "4e", 0, 0.7171, 0.25]], "relaxed_in": "r²SCAN", "before_relaxation": {"source": "a calculated one from the Alexandria database", "space_group": "C2/c", "cell": {"a": 9.399, "b": 5.765, "c": 7.112, "beta": 107.75}, "sites": [["Zr", "8f", 0.1618, 0.1152, 0.1501], ["Pd", "8f", 0.1185, 0.3726, 0.4741], ["Al", "4e", 0, 0.7193, 0.25]]}}, "values": {"formation_energy_eV_per_atom": -0.701, "energy_above_hull_meV_per_atom": 51, "cohesive_energy_eV_per_atom": 5.34, "band_gap_eV": 0.0, "states_at_fermi_level_per_eV_per_atom": 0.78, "unenhanced_sommerfeld_coefficient_mJ_per_K2_per_mol_of_atoms": 1.83, "density_g_per_cm3": 7.76, "volume_Å3_per_atom": 18.08, "magnetic_order": "none", "dimensions_of_bonding": 3, "is_polar": false, "nearest_neighbours_Å": {"Pd–Al": 2.56, "Zr–Pd": 2.81}, "neighbours": {"Zr": "6 Pd at 2.81 to 3.20 Å, 3 Al (2 at 2.94 and 1 at 3.07 Å) and 7 Zr at 3.39 to 3.76 Å", "Pd": "2 Al at 2.56 and 2.57 Å, 3 Pd (2 at 2.77 and 1 at 3.23 Å) and 6 Zr at 2.81 to 3.20 Å", "Al": "4 Pd (2 at 2.56 and 2 at 2.57 Å) and 6 Zr (4 at 2.94 and 2 at 3.07 Å)"}, "lowest_mixture_of_other_formulas": [{"formula": "ZrPdAl", "space_group": "P-62c", "share_of_atoms": 0.6, "formation_energy_eV_per_atom": -0.801, "structure_is_by_analogy": true}, {"formula": "ZrPd", "space_group": "Cmcm", "share_of_atoms": 0.4, "formation_energy_eV_per_atom": -0.68, "structure_is_from": "the Materials Project"}], "energy_above_that_mixture_meV_per_atom": 51}, "notes_on_the_results": {"notes": ["No lower state came from starting with parallel or opposed spins."]}, "run_times": {"relaxation_and_ground_state": ["The learned potential PET-MAD, first guess at the structure, which DFT may not use (10 atoms): 10 s on 4 vCPUs (Intel Xeon).", "r²SCAN single point, 3 runs (10 atoms): from 12 s (180 k-points, light settings) to 30 s (48 k-points, spin-polarised) on 4 vCPUs (AMD EPYC), summing to 58 s.", "r²SCAN single point, 9 runs: from 9 s (10 atoms, 192 k-points, spin-polarised, light settings) to 21 s (20 atoms, 90 k-points, spin-polarised, light settings) on 16 vCPUs (AMD EPYC), summing to 2.1 min.", "r²SCAN relaxation (10 atoms, 240 k-points, 7 steps): 17 s on 16 vCPUs (AMD EPYC).", "r²SCAN single point with band energies (10 atoms, 245 k-points, bands at 320 k-points): 15 s on 16 vCPUs (AMD EPYC).", "Together these used 47 vCPU-minutes."]}}